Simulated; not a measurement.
{"kind": "the pinning of a ferroelectric domain wall by a point defect", "material": "AlN", "phase": "wurtzite (P6₃mc), whose non-polar parent has flat hexagonal layers. That phase is assumed, and needn't be the stable one, nor switch in practice", "condition": "on its own relaxed lattice", "wall": "180° wall on (11-20), the armchair inversion boundary", "defect": "Si in place of Al paired with C in place of N, neutral", "site": "at (0.333, 0.667, 0) and (0.333, 0.667, −0.5) of the non-polar parent's cell", "method": "Plane-wave PAW DFT at 0 K, with no applied field and no zero-point energy, in our DFT code, whose builds are named with the runs below. The main method is r²SCAN+rVV10, on whose forces the structures were relaxed. The periodic cell has 240 sites and two walls, and is 23 Å long. Its vectors are held at the clean cell's, midway through a step. The defect repeats every 9.9 Å along the wall, one to 107 Å², and every energy is for that area. One wall was put at 6 places, 1.6 Å apart. At each, the defect began on its own site, wherever the switching had carried that, and its diffusion wasn't searched. Deep in a domain the defect lies 7.0 Å or more from either wall. Each time DFT relaxed it, the learned potential PET-MAD then relaxed 11 shaken copies, and DFT tried the lowest other forms that it found, and those from the wall's other places, if any. A wall's stated distance leaves out any slide or lean of under a fifth of a step. At its lowest place, the host's moves and any empty site count from a clean cell whose wall lies only about there, which can shift them by 0.1 Å or more. A climbing elastic band joins each place to the next. It began on the clean wall's path, and on another too where PET-MAD found a lower one from other orders of the moving rows. The wall was held flat, so that all the rows of atoms in one plane reverse together, and PET-MAD proposed the band's steps. A wall that moves row by row meets lower barriers. The values in r²SCAN, PBEsol, LDA and HSE06 are single points on the main method's structures, stretched to each one's own lattice, which tend to agree better than separate relaxations would. Our DFT code's energies are on a shifted 2×2×1 k-mesh, at a cutoff of 540 eV (510 in HSE06). Its search for lower electronic states was on for each of those points, which were closed shells, without spin.", "numerical_checks": "For 55 cases in AlN, GaN and ZnO, a cell of 1.5 or 2 times the area, with longer columns, changed 54 bindings by 0.012 eV on average (7% of their mean size, and 0.15 eV at most, though some under 0.04 eV rose by half or more), and one by 0.22 eV, or 46% (GaN's N vacancy with a charge of +3, which took another form in the wider cell). But the barrier through the defect, less the clean wall's, fell in 46 of the 47 that have one, on average by about 100% of its mean size, and in nine enough to change its sign. For three defects in PbTiO₃, at 2.25 times the area, those two changes were 27% and 87%. For six at HfO₂'s Pbca wall, at twice the area, they were 7% and 104%, and for a charged vacancy the second changed sign. At another of HfO₂'s (010) walls three bindings fell by 8 to 38%, most for a charged vacancy that had held the wall partway through a step. So barriers, and such bindings, hold only for the cell that is named. Other walls of fluorites, and the niobates, hadn't been compared so. In 16 cases VASP's bindings on the same structures differed by 4% on average. Three times as many shaken copies changed none of 15 defects in AlN, HfO₂ and PbTiO₃ by over 1 meV, but shakes can miss a lower form altogether. Only fluorites can have had such starts, and the method says if they did. ", "series": ["The 180° wall on (11-20), the armchair inversion boundary, in AlN, on its own relaxed lattice, with a defect at (0.333, 0.667, 0) and (0.333, 0.667, −0.5) of the non-polar parent's cell, in a supercell of 240 sites, changing the defect"], "lab_check": "No measured barrier or binding energy was found, nor any directly measured wall energy, so those are unchecked. The main method met five of six marks on walls' structure and gap, which were set beforehand. At GaN's (10-10) wall one domain's Ga layers lie 7.5 pm along c from the other's N layers, against a measured 8 ± 1 (7% less), and the wall expands by 4.7 pm, against 0 ± 4, which is the miss (1.7% of the planes' spacing; Labat et al., doi:10.1021/acsnano.5b03857). That plane is lower than (11-20), as is seen. The gap there is unchanged within 0.4%, where luminescence suggests a fall of 0.55% (arXiv:1607.04036). That met its mark only barely, so small changes of a gap shouldn't be trusted. In GaN with 31% Sc, the steps between facing columns are 2% larger for the metals, and 15% smaller for N, than those imaged in a film that its authors modelled at that share (arXiv:2312.08645).", "frame": "The wall lies in the xy plane, with the domain A above it and B below, and a step moves it upwards, so that B grows. From the non-polar parent, A's cations are shifted against its anions towards +x, and B's towards −x, and at a 90° wall both towards +z as well. A row is a line of atoms along x.", "meanings": "The binding energy is how far the lowest of the wall's places lies below the defect deep in the domain that it prefers. It's about zero or negative for a defect that repels the wall. The highest climb is the largest rise from any place to a later one as the wall passes, where steps beyond those calculated are taken to have the clean barrier.", "binding_energy_eV": {"r²SCAN+rVV10": 0.041, "r²SCAN": 0.041, "PBEsol": 0.039, "LDA": 0.041, "HSE06": 0.041}, "energy_deep_in_B_less_that_deep_in_A_eV": {"r²SCAN+rVV10": -0.757, "r²SCAN": -0.757, "PBEsol": -0.701, "LDA": -0.715, "HSE06": -0.742}, "clean_wall's_barrier_eV": {"r²SCAN+rVV10": 2.042, "r²SCAN": 2.048, "PBEsol": 1.873, "LDA": 1.946, "HSE06": 2.017}, "barrier_of_the_step_through_the_defect_upwards_and_downwards_eV": {"r²SCAN+rVV10": [1.36, 2.085], "r²SCAN": [1.365, 2.093], "PBEsol": [1.262, 1.928], "LDA": [1.311, 1.988], "HSE06": [1.358, 2.069]}, "highest_climb_to_pass_the_defect_upwards_and_downwards_eV": {"r²SCAN+rVV10": [2.083, 2.84], "r²SCAN": [2.089, 2.846], "PBEsol": [1.912, 2.614], "LDA": [1.987, 2.701], "HSE06": [2.057, 2.799]}, "agreement": "The methods agree on the sign of the defect's binding energy to the wall, and span 5% of the largest value. The methods agree on the sign of the barrier of the step through the defect, as the mean of its two directions, less the clean wall's, and span 13% of the largest value. The methods agree on the sign of the highest climb to pass the defect, in the harder direction, less the clean wall's barrier, and span 7% of the largest value.", "as_the_wall_passes": {"states": ["defect deep in A", "wall 3.9 Å below the pair's middle", "top of band 1", "wall 2.3 Å below the pair's middle", "top of band 2", "wall 0.8 Å below the pair's middle", "top of band 3", "wall 0.8 Å above the pair's middle", "top of band 4", "wall 2.3 Å above the pair's middle", "top of band 5", "wall 3.9 Å above the pair's middle", "defect deep in B"], "energies_eV": {"r²SCAN+rVV10": [0.0, 0.017, 2.005, -0.045, 1.917, 0.078, 1.437, -0.648, 1.215, -0.798, 1.276, -0.738, -0.757], "r²SCAN": [0.0, 0.017, 2.011, -0.044, 1.924, 0.08, 1.445, -0.648, 1.223, -0.798, 1.282, -0.738, -0.757], "PBEsol": [0.0, 0.015, 1.837, -0.042, 1.754, 0.073, 1.335, -0.593, 1.106, -0.74, 1.162, -0.684, -0.701], "LDA": [0.0, 0.016, 1.908, -0.044, 1.822, 0.073, 1.383, -0.604, 1.161, -0.756, 1.221, -0.697, -0.715], "HSE06": [0.0, 0.016, 1.98, -0.044, 1.895, 0.084, 1.441, -0.628, 1.208, -0.783, 1.266, -0.724, -0.742]}}, "in_r²SCAN+rVV10": {"clean_wall_energy_mJ_per_m2": 299, "single_domain": {"lattice_Å": {"a": 3.104, "c": 4.973}, "change_of_polarisation_as_the_wall_passes_by_Berry_phases_µC_per_cm2": 269.7}, "deep_in_A": {"Si in place of Al": {"distances_to_the_nearest_counter_ions_Å": [1.78, 1.78, 1.78, 1.8, 3.05], "Bader_charge": 3.15}, "C in place of N": {"distances_to_the_nearest_counter_ions_Å": [1.87, 1.87, 1.87, 1.89, 3.05], "Bader_charge": -3.09}, "from_the_first_part_to_the_second_Å": [-3.05, 0.0, 0.0], "furthest_move_of_a_host_atom": "N, by 0.13 Å"}, "deep_in_B": {"Si in place of Al": {"distances_to_the_nearest_counter_ions_Å": [1.79, 1.81, 1.81, 1.81, 3.15], "Bader_charge": 3.08}, "C in place of N": {"distances_to_the_nearest_counter_ions_Å": [1.79, 1.92, 1.92, 1.92, 3.1], "Bader_charge": -3.05}, "from_the_first_part_to_the_second_Å": [-1.79, 0.0, 0.0], "furthest_move_of_a_host_atom": "N, by 0.10 Å"}, "at_the_lowest_of_the_wall's_places": {"Si in place of Al": {"distances_to_the_nearest_counter_ions_Å": [1.78, 1.79, 1.81, 1.81, 3.15], "Bader_charge": 3.09}, "C in place of N": {"distances_to_the_nearest_counter_ions_Å": [1.78, 1.91, 1.92, 1.93, 3.11], "Bader_charge": -3.06}, "from_the_first_part_to_the_second_Å": [-1.78, 0.01, 0.0], "furthest_move_of_a_host_atom": "N, by 0.11 Å"}}, "from_the_last_filled_level_to_the_first_empty_one_on_the_k-mesh_deep_in_A_deep_in_B_and_at_the_lowest_place_eV": {"r²SCAN+rVV10": [4.63, 4.94, 4.96], "HSE06": [5.34, 5.66, 5.68], "with_the_walls_and_no_defect": {"r²SCAN+rVV10": 5.43, "HSE06": 6.19}}, "structure_in_r²SCAN+rVV10": {"about": "The atoms within 3.9 Å of the first-named part of the defect at the lowest of the wall's places, in Å from it.", "atoms": ["Si 0.000 0.000 0.000", "C -1.784 0.007 -0.002", "N 0.639 -0.861 1.435", "N 0.635 1.692 -0.004", "N 0.631 -0.848 -1.473", "Al -2.448 -0.918 1.535", "Al -2.452 -0.900 -1.565", "Al -2.454 1.806 0.002", "Al 0.032 -2.658 1.508", "Al 0.032 2.693 1.521", "Al 0.022 0.008 -3.094", "Al 0.021 -2.683 -1.543", "Al 0.021 2.675 -1.558", "Al 2.548 1.773 -0.001", "Al 2.552 -0.889 -1.543", "Al 2.575 -0.909 1.509", "N 3.154 0.005 -0.007", "Al 0.715 0.023 3.143", "N 0.139 1.776 3.152", "N -1.874 -2.693 1.546", "N 0.620 1.790 -3.103", "N 0.622 -3.588 -0.004", "N -1.865 -2.705 -1.573", "N -1.871 2.726 1.536", "N -1.865 2.715 -1.563", "N -1.865 -0.005 -3.133"]}, "run_times": ["r²SCAN+rVV10 relaxation of the unit cell in our DFT code, with starts or steps proposed by the learned potential PET-MAD, and its Berry phases (4 atoms): 26 s on 8 vCPUs (AMD EPYC).", "r²SCAN+rVV10 relaxations and elastic bands of a clean wall in our DFT code, with starts or steps proposed by the learned potential PET-MAD (60 atoms): 322 s on 8 vCPUs (AMD EPYC).", "r²SCAN+rVV10 single points in our DFT code, with a search for lower electronic states (60 atoms): 61 s on 8 vCPUs (AMD EPYC).", "r²SCAN+rVV10 relaxations and elastic bands of the clean wall in the defect's cell, in our DFT code, with starts or steps proposed by the learned potential PET-MAD (240 atoms): 3,493 s on 16 vCPUs (AMD EPYC).", "r²SCAN+rVV10 relaxations of the defect with the wall at one place, in our DFT code, with starts or steps proposed by the learned potential PET-MAD, 8 runs (240 atoms): 127 to 364 s each on 16 vCPUs (AMD EPYC 9755, AMD EPYC 9R45, Intel Xeon 6975P-C).", "r²SCAN+rVV10 relaxations in our DFT code, where the defect's forms at the wall's places differed, from each other's: 12 s on 16 vCPUs (Intel Xeon).", "r²SCAN+rVV10 elastic bands of one step of the wall, in our DFT code, with starts or steps proposed by the learned potential PET-MAD, 5 runs (240 atoms): 861 to 4,381 s each on 16 vCPUs (AMD EPYC, Intel Xeon).", "r²SCAN+rVV10 single points in our DFT code, with a search for lower electronic states, 2 runs (240 atoms): 378 to 877 s each on 16 vCPUs (AMD EPYC, Intel Xeon).", "r²SCAN relaxation of the unit cell in our DFT code, with starts or steps proposed by the learned potential PET-MAD, and its Berry phases (4 atoms): 22 s on 8 vCPUs (AMD EPYC).", "r²SCAN single points in our DFT code, with a search for lower electronic states, 2 runs (240 atoms): 653 to 807 s each on 16 vCPUs (Intel Xeon).", "PBEsol relaxation of the unit cell in our DFT code, with starts or steps proposed by the learned potential PET-MAD, and its Berry phases (4 atoms): 20 s on 8 vCPUs (AMD EPYC).", "PBEsol single points in our DFT code, with a search for lower electronic states, 2 runs (240 atoms): 165 to 308 s each on 16 vCPUs (AMD EPYC).", "LDA relaxation of the unit cell in our DFT code, with starts or steps proposed by the learned potential PET-MAD, and its Berry phases (4 atoms): 17 s on 8 vCPUs (AMD EPYC).", "LDA single points in our DFT code, with a search for lower electronic states, 2 runs (240 atoms): 189 to 360 s each on 16 vCPUs (AMD EPYC, Intel Xeon).", "HSE06 relaxation of the unit cell in our DFT code, with starts or steps proposed by the learned potential PET-MAD (4 atoms): 19 s on 8 vCPUs (AMD EPYC).", "HSE06 single points in our DFT code, with a search for lower electronic states (240 atoms): 85 s on one H200.", "HSE06 single points in our DFT code, with a search for lower electronic states (240 atoms): 171 s on one H100."]}